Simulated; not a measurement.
{"formula": "FeGa2SnO6", "space_group": "P1", "property": "spontaneous polarisation and its reversal", "method": {"name": "r²SCAN+U (U = 2.5 eV on Fe), by the Berry phase along a path from a relaxed non-polar structure, at 0 K", "program": "The DFT code, with our own scripts for that structure, the path, the branch and the barrier", "known_error": "In our tests on 22 ferroelectric phases, the polarisation at 0 K was typically 28% from the one measured at finite temperature and usually too high, by half or more in all five with barriers under 5 meV per atom. At worst it was 6.6 times the measured one in SrBi₂Ta₂O₉ and 3.5 times in Sn₂P₂S₆, or 1.9 and 2.3 times other published values, which we took up only after seeing those misses. No measurement tests the barrier or the field."}, "notes": ["The polarisation by this route is the change from the reference, a non-polar structure halfway to the reversed crystal, on the one branch that the Berry phase follows over 10 points of a path from there to the crystal, which are interpolated and not relaxed. It is the charge that this route carries, and one that moves other atoms, or turns whole molecules, can give another size or the opposite sign.", "The components add as vectors along the cell's oblique axes, and so aren't projections.", "The shifts of the crystal's sites run from the reference to the crystal, and are measured from the mean of the O atoms.", "References were sought only in the crystal's primitive cell. An antipolar order that needs a larger cell wasn't tried, and could lie far lower, even below the crystal.", "Where a cation has a lone pair, as Pb, Bi and Sn can, r²SCAN can greatly overstate the polar distortion, as it did in PbTiO₃ and Sn₂P₂S₆.", "The values leave out spin–orbit coupling.", "The remaining notes are on the crystal's structure and ground state.", "In our tests on oxides, the gap in r²SCAN with a U missed measured ones by 0.5 eV on average, and was about as often too wide as too narrow.", "r²SCAN+U can choose the wrong magnetic order, or give one to a crystal that really has none."], "caution": "Some of these results are doubtful; see the notes after them.", "structure": {"cell": {"a": 5.134, "b": 5.171, "c": 5.454, "alpha": 117.47, "beta": 90.78, "gamma": 119.6}, "sites": [["Fe", "1a", 0, 0, 0], ["Ga", "1a", 0.2194, 0.4337, 0.6461], ["Ga", "1a", 0.7201, 0.4366, 0.1453], ["Sn", "1a", 0.5096, 0.0122, 0.5159], ["O", "1a", 0.1001, 0.5277, 0.3406], ["O", "1a", 0.3372, 0.2508, 0.8301], ["O", "1a", 0.4271, 0.24, 0.3302], ["O", "1a", 0.5888, 0.9072, 0.8305], ["O", "1a", 0.8188, 0.9097, 0.3389], ["O", "1a", 0.9246, 0.4998, 0.8301]], "relaxed_in": "r²SCAN+U (U = 2.5 eV on Fe)", "starting_structure": "a calculated one from the Alexandria database"}, "values": {"spontaneous_polarisation_μC_per_cm2": null, "switching_barrier_upper_bound_meV_per_atom": 162, "polar_well_depth_upper_bound_meV_per_atom": null, "ideal_switching_field_upper_bound_MV_per_cm": null, "polarisation_by_this_route_μC_per_cm2": 103, "its_components_along_the_axes_μC_per_cm2": {"a": -40.7, "b": -74.7, "c": -122}, "quanta_between_branches_μC_per_cm2": {"a": 77.5, "b": 78.1, "c": 82.4}, "shifts_along_the_polarisation_Å": {"Fe": 0.38, "Ga1": 1.59, "Ga2": 0.13, "Sn": 0.31, "O1": -0.16, "O2": 0.15, "O3": -0.11, "O4": 0.15, "O5": -0.16, "O6": 0.14}, "reference_band_gap_eV": 0.79, "reference_energy_above_the_crystal_meV_per_atom": null, "reference_structure": {"space_group": "P-1", "cell": {"a": 5.133, "b": 5.155, "c": 5.724, "alpha": 116.36, "beta": 90.58, "gamma": 119.43}, "sites": [["Fe", "1a", 0, 0, 0], ["Ga", "2i", 0.3027, 0.6054, 0.9091], ["Sn", "1f", 0.5, 0, 0.5], ["O", "2i", 0.1044, 0.5201, 0.2234], ["O", "2i", 0.2975, 0.1949, 0.7784], ["O", "2i", 0.4125, 0.1217, 0.2208]]}}, "ground_state": {"method": "r²SCAN+U", "program": "dft", "energy_above_hull_meV_per_atom": 63, "magnetic_order": "ferromagnetic", "kind_of_order_is_decided_in_this_method": false}, "notes_on_the_results": {"notes": ["The polarisation is given as this route's and not as the crystal's, since the crystal nearly has a centre of symmetry but for the order of its elements. The route takes ions to other sites, and the crystal's own distortion may give far less.", "Relaxed with its symmetry held, the reference came out 35.4 meV per atom above the crystal. It is given with its own axes, origin and order of sites.", "The path has a hump, 45% of the way from the crystal to the reference. It may be far smaller or absent on a better path, and another route could be easier. Without the hump, the barrier would be the reference's own height.", "The ideal field, which is too unsure to be given as a value, came out as at most 81.6 MV/cm, from the path's steepest slope of the energy against the polarisation, with the whole crystal turning over at once. Real crystals switch at far lower fields, by moving the walls between domains, if they don't break down first.", "The path has a gap at every point that was calculated.", "With a U this crystal's electrons have several states, which weren't searched again in the reference. That could therefore lie lower, so its energy, the well's depth and the field aren't given as values. Where a reference slides back into the crystal, it is relaxed again from a symmetric filling of the orbitals, which can leave it tens of meV per atom too high.", "The remaining notes are on the crystal's structure and ground state.", "The magnetic order is undecided, since the lowest states are too close to rank with confidence.", "The gap depends on the order: in r²SCAN+U and on the same k-points, another state, with opposed spins and no net moment, has a gap that is 0.07 eV wider."]}, "run_times": {"this_property": ["r²SCAN+U relaxation, 3 runs (10 atoms, spin-polarised): from 26 s (180 k-points, 2 steps) to 81 s (210 k-points, 12 steps) on 16 vCPUs (AMD EPYC), summing to 2.4 min.", "r²SCAN+U single point with band energies, 2 runs (10 atoms, 392 k-points, spin-polarised): 31 s (bands at 7 k-points) and 56 s (bands at 654 k-points) on 16 vCPUs (AMD EPYC).", "r²SCAN+U single point with Berry-phase polarisation, 12 runs (10 atoms, 7×7×7 k-mesh, spin-polarised): 19 to 49 s each on 16 vCPUs (AMD EPYC), summing to 7.2 min.", "Together these used 2.9 vCPU-hours."]}}